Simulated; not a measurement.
{"formula": "RbSn4S8", "space_group": "C2/m", "property": "relaxed structure and formation energy", "method": {"name": "r²SCAN+rVV10", "program": "dft"}, "notes": ["A learned potential took the relaxation's first steps, and DFT finished it. No distortion of lower symmetry was looked for, except any that an order of spins or orbitals brings, so the crystal may be unstable against one.", "The values with spin–orbit coupling rest on a further run, with no atom moved. All the others leave it out.", "The hull is built from a list of measured and predicted phases of these elements, in the same method. Most of those were relaxed by a learned potential and then loosely by DFT, which in a few left the potential's cell as it was.", "The states at the Fermi level are averaged over about 0.1 eV.", "A label such as Sn1 counts that element's sites, in the structure's order.", "The formation energy is relative to bcc Rb, grey Sn and orthorhombic S₈.", "Our list of phases has no other structure of this formula, so none was compared."], "values": {"formation_energy_eV_per_atom": -0.642, "energy_above_hull_meV_per_atom": 24, "cohesive_energy_eV_per_atom": 3.67, "band_gap_eV": 0.0, "states_at_fermi_level_per_eV_per_atom": 0.23, "unenhanced_sommerfeld_coefficient_mJ_per_K2_per_mol_of_atoms": 0.55, "density_g_per_cm3": 3.51, "volume_Å3_per_atom": 29.76, "magnetic_order": "none", "formation_energy_with_spin_orbit_eV_per_atom": -0.636, "band_gap_with_spin_orbit_eV": 0.0, "states_at_fermi_level_with_spin_orbit_per_eV_per_atom": 0.23, "dimensions_of_bonding": 3, "is_polar": false, "nearest_neighbours_Å": {"Sn–S": 2.58, "Rb–S": 3.37}, "neighbours": {"Rb": "6 S (2 at 3.37 and 4 at 3.38 Å)", "Sn1": "6 S at 2.59 Å [SnS₆ octahedron]", "Sn2": "6 S (3 at 2.58 and 3 at 2.61 Å) [SnS₆ octahedron]", "S1": "3 Sn (2 at 2.59 and 1 at 2.61 Å) and 1 Rb at 3.37 Å", "S2": "3 Sn (1 at 2.58 and 2 at 2.59 Å)", "S3": "3 Sn (1 at 2.58, 1 at 2.59 and 1 at 2.61 Å) and 1 Rb at 3.38 Å"}, "shortest_distances_of_other_pairs_Å": {"Sn–Sn": 3.65}, "lowest_mixture_of_other_formulas": [{"formula": "SnS2", "space_group": "P-3m1", "share_of_atoms": 0.462, "formation_energy_eV_per_atom": -0.521, "structure_is_from": "the Materials Project"}, {"formula": "Rb2Sn2S5", "space_group": "C2/c", "share_of_atoms": 0.346, "formation_energy_eV_per_atom": -0.938, "structure_is_by_analogy": true}, {"formula": "Sn2S3", "space_group": "Pnma", "share_of_atoms": 0.192, "formation_energy_eV_per_atom": -0.523, "structure_is_from": "the Materials Project"}], "energy_above_that_mixture_meV_per_atom": 24}, "structure": {"cell": {"a": 12.807, "b": 7.386, "c": 10.338, "beta": 127.7}, "sites": [["Rb", "2a", 0, 0, 0], ["Sn", "4h", 0, 0.2526, 0.5], ["Sn", "4i", 0.2538, 0, 0.506], ["S", "4i", -0.0032, 0, 0.3235], ["S", "4i", 0.4923, 0, 0.3168], ["S", "8j", 0.2443, 0.2481, 0.3195]], "relaxed_in": "r²SCAN+rVV10", "before_relaxation": {"source": "a calculated one from the Alexandria database", "space_group": "C2/m", "cell": {"a": 12.957, "b": 7.477, "c": 10.55, "beta": 127.18}, "sites": [["Rb", "2a", 0, 0, 0], ["Sn", "4h", 0, 0.2527, 0.5], ["Sn", "4i", 0.254, 0, 0.5063], ["S", "4i", 0.0001, 0, 0.3269], ["S", "4i", 0.4949, 0, 0.3201], ["S", "8j", 0.2451, 0.2472, 0.3227]]}}, "notes_on_the_results": {"notes": ["Through its 6 S, each Sn shares edges with 6 Sn. That count leaves out Rb.", "The relaxed crystal is itself among the listed phases, one from Alexandria.", "No moments survive from a start with parallel spins.", "Its Fermi level lies about 0.4 eV above a gap of about 1.8 eV, with 1 electron between them for every 13 atoms."], "on_the_method": {"known_error": "On compounds with a large volume per atom in our tests, it missed measured formation enthalpies by 0.06 eV per atom and volumes by 1.7% on average. Its competing phases and elements may have used any of our builds. Put on one zero, their energies agreed within 0.13 meV per atom in nine of ten, but about one magnetic run in fifty ended in another state."}}, "run_times": {"relaxation_and_ground_state": ["The learned potential PET-MAD, first guess at the structure, which DFT may not use (13 atoms): 21 s on 4 vCPUs (AMD EPYC).", "r²SCAN+rVV10 single point (13 atoms, 3×3×3 k-mesh, spin-polarised): 15 s on 4 vCPUs (AMD EPYC).", "r²SCAN+rVV10 single point, 3 runs (13 atoms): from 7 s (100 k-points, spin-polarised, light settings) to 13 s (245 k-points) on 16 vCPUs (AMD EPYC), summing to 27 s.", "r²SCAN+rVV10 relaxation, 2 runs (13 atoms): 13 s (100 k-points, 6 steps) and 22 s (245 k-points, 5 steps) on 16 vCPUs (AMD EPYC).", "r²SCAN+rVV10 single point with band energies (13 atoms, 108 k-points, bands at 194 k-points): 14 s on 16 vCPUs (Intel Xeon).", "r²SCAN+rVV10 single point with density of states (13 atoms, 48 k-points, 384-point k-mesh for the density of states): 9 s on 16 vCPUs (AMD EPYC).", "r²SCAN+rVV10+SOC single point with density of states (13 atoms, 48 k-points, 384-point k-mesh for the density of states): 32 s on 16 vCPUs (AMD EPYC).", "Together these used 34 vCPU-minutes."]}}